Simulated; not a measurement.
{"material": "amorphous As₂₇S₇₃", "nominal_atomic_percent": {"As": 27.0, "S": 73.0}, "how_its_cells_were_made": "A learned potential (a NEP) cooled 6 melts of about 100 atoms (starting temperature 1200 K) at 0.7 K/ps, under 0.3 GPa, and another, PET-MAD, annealed them. VASP, in r²SCAN+rVV10 without spin, then relaxed each glass's atoms and volume at 0 K. The melts were cooled under a load, which was chosen to bring six trial glasses near their measured densities. So fast a quench leaves more disorder than a real glass has, and the composition may really crystallise or unmix.", "cell": "Number 1 of 6. One cell's values scatter about the glass's.", "atoms_in_the_cell": {"As": 26, "S": 71}, "structure": {"method": "A learned potential's quench, last relaxed in r²SCAN+rVV10 by our DFT code.", "cubic_cell_side_angstrom": 13.594, "positions_angstrom": {"As": [[6.74, 2.73, 1.72], [2.52, 7.64, 9.07], [12.97, 13.23, 5.08], [11.12, 6.27, 7.27], [3.72, 6.99, 12.14], [7.3, 3.98, 11.28], [0.17, 13.04, 12.62], [6.2, 10.79, 13.28], [12.67, 6.83, 12.11], [4.82, 11.24, 7.51], [12.53, 9.87, 9.95], [11.51, 9.36, 3.14], [8.41, 6.59, 0.24], [3.88, 1.93, 0.33], [6.76, 0.45, 7.93], [0.12, 7.73, 6.06], [9.23, 11.65, 0.18], [0.89, 10.65, 3.19], [0.83, 2.11, 1.05], [7.19, 11.14, 9.7], [11.77, 3.07, 2.5], [2.78, 1.36, 8.37], [8.66, 7.23, 3.69], [6.24, 7.8, 9.75], [10.01, 3.74, 9.65], [4.85, 7.9, 6.45]], "S": [[13.39, 4.1, 1.22], [5.57, 3.5, 7.87], [9.56, 1.65, 4.68], [11.48, 10.85, 11.74], [6.08, 1.85, 13.31], [3.58, 5.46, 0.24], [10.36, 5.03, 5.45], [8.35, 0.29, 4.01], [8.68, 10.13, 5.12], [3.92, 9.91, 5.87], [1.45, 12.19, 10.88], [7.25, 8.93, 4.24], [12.25, 12.93, 7.23], [12.81, 3.33, 4.61], [3.27, 12.32, 11.85], [2.7, 5.82, 10.44], [5.47, 12.42, 1.16], [3.76, 3.04, 7.07], [4.54, 13.36, 10.58], [3.18, 9.73, 0.86], [4.23, 8.97, 9.81], [1.24, 0.88, 5.54], [8.71, 2.23, 10.7], [7.89, 10.03, 0.97], [5.47, 13.07, 6.29], [1.91, 7.29, 3.22], [8.52, 4.42, 13.23], [7.61, 9.24, 10.89], [11.35, 4.0, 11.48], [9.13, 1.6, 0.91], [12.59, 1.05, 1.97], [9.21, 12.19, 9.24], [4.85, 8.63, 0.81], [3.89, 1.7, 10.36], [7.03, 2.44, 6.86], [2.8, 3.78, 12.95], [4.87, 11.44, 2.89], [12.56, 11.06, 2.07], [8.73, 12.99, 7.42], [13.11, 1.75, 9.29], [6.55, 1.05, 3.36], [4.86, 6.92, 4.32], [0.31, 8.49, 11.14], [10.63, 7.65, 11.52], [1.08, 2.58, 4.35], [13.36, 5.85, 7.27], [1.1, 2.86, 8.59], [3.18, 6.57, 7.15], [1.6, 8.75, 0.37], [6.83, 10.14, 7.7], [9.46, 13.49, 1.84], [9.87, 10.9, 3.64], [8.46, 5.81, 5.48], [0.45, 1.64, 12.38], [0.37, 11.19, 5.31], [3.22, 5.81, 4.0], [3.45, 12.74, 3.59], [7.7, 12.46, 12.41], [11.15, 8.52, 1.01], [7.28, 6.23, 2.22], [10.57, 6.55, 1.1], [5.92, 6.54, 11.63], [11.79, 1.26, 7.8], [0.08, 6.81, 3.92], [1.81, 12.58, 2.36], [4.41, 2.82, 2.29], [11.83, 12.85, 11.42], [10.94, 8.32, 9.61], [11.51, 8.29, 6.29], [12.89, 5.07, 10.64], [8.37, 5.34, 9.79]]}}, "density": {"method": "The volume that VASP's r²SCAN+rVV10 gave after the learned potential's quench.", "known_error": "It was about 4% under the measured density in 32 chalcogenide glasses and films.", "g_per_cm3": 2.79}, "thermal_conductivity": {"method": "Calculated by the harmonic theory of Allen and Feldman, in r²SCAN+rVV10 without spin, by our plane-wave PAW DFT code. That relaxed the cell's atoms again at its volume, to 0.003 eV/Å, and found its force constants by perturbation theory, at 300 eV and Γ. They were interpolated to 4×4×4 wavevectors. The long-ranged forces of the Born charges are left out in this cell, where the filled and empty levels at that k-point, which may be a defect's, lie within 0.5 eV, and the levels there are smeared by 0.05 eV. A mode's diffusivity sums its couplings to the others by the heat flux, and we gave that sum's delta function a Gaussian's standard deviation of 0.58 meV, which is four spacings of the lower half of the modes. The modes have Bose–Einstein statistics, and the structure is frozen at every temperature. Anharmonicity, the long free paths of sound waves, any electrons' heat and a film's interfaces are left out.", "known_error": "It usually reads low, and it failed its check on changes. For about 35 chalcogenide glasses and films at room temperature, it gave a median of about 0.75 of the measured value, and 0.6 to 1.15 for eight in ten. Most bulk selenides read about 0.7, as did Ge₂Sb₂Te₅, the best-measured film, while one laboratory's films and two Te-rich glasses mostly read high. It followed the changes among bulk Ge–Ga–Se glasses, but among like tellurides it did worse than assuming none. Other temperatures are unchecked, and many such glasses soften or crystallise below 600 K.", "at_300_k_w_per_m_k": 0.162, "along_x_y_and_z_at_300_k_w_per_m_k": [0.167, 0.15, 0.168], "by_temperature_w_per_m_k": {"100 K": 0.14, "150 K": 0.151, "200 K": 0.157, "250 K": 0.16, "300 K": 0.162, "400 K": 0.163, "500 K": 0.164, "600 K": 0.165}}, "run_times": ["r²SCAN+rVV10 relaxation, perturbation theory and Allen–Feldman sums in our DFT code (97 atoms): 496 s on 16 vCPUs (AMD EPYC)."]}